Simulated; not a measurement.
{"step": "MoO(OH)Br2* → MoOBr2* + OH*", "face": "Mo(321)", "about": "Part of a network of reactions for the thermal atomic layer deposition of Mo on itself. The slab was cut from the crystal at rev-vdW-DF2's lattice (a = 3.149 Å), and is 8.2 Å thick, with its lowest 45% of atoms held. It has narrow (110) terraces, between close-packed steps. In rev-vdW-DF2's tests of this slab with Cl, CO and an adatom, a finer k-mesh than the energies' moved an energy of adsorption by up to 0.02 eV (0.9%), a wider cell (where the site was the same) by 0.010 eV (0.5%), and more held layers by 0.007 eV (0.4%), where the percentages are of those energies' mean size.", "method": "Plane-wave PAW DFT in our DFT code. rev-vdW-DF2 made the structures and vibrations, from starts that learned potentials proposed, and r²SCAN+rVV10, optB88-vdW and RPBE are single points on those structures. optB88-vdW is close kin to rev-vdW-DF2, so their agreement shows little, and RPBE has no dispersion, so it binds large fragments too weakly. A star marks what is adsorbed. Each fragment is alone in its cell on a clean face, where a film that grows is crowded and rough. Energies are electronic, with no zero-point energy unless they say so. The slab is Mo66, with its lowest 30 atoms held, in a cell of 1.11 nm² by 25 Å, with a dipole correction. Its k-mesh is 2×2 shifted for structures and 3×3 for energies, which are extrapolated from a Gaussian smearing of 0.2 eV. Each energy had a search for lower electronic states. rev-vdW-DF2's also tested for a magnet, and the other methods have spin only where it found one. Wavenumbers are with the slab held still, so by the reduced mass the stretch of a bond to one of its atoms is too low, by up to about half where that atom is much the lighter. Reactants and products are each at their lowest found, and apart, from runs that aren't among those timed here. Atoms count as bonded within 1.22 times the sum of their covalent radii plus 0.1 Å, and hollows of different stacking aren't told apart.", "search": "The learned potential PET-MAD began 18 scans and 40 guesses with the bonds half made, and refined the lowest, which it also tried at 24 other places. Another learned potential climbed from 32 copies of the lowest tops. DFT tried 1 of the lowest paths, and a lower one may exist. Moves between sites and conformers are taken to be faster than the step. One calculator jumped between all these structures, which is the likely cause of any warning on its trajectory's energy.", "known_errors": ["Against 15 barriers of small molecules on Ru, Rh, Ir and NiAl, derived from measurements (three are those of functionals that match molecular beams, one of them RPBE), the mean absolute error was 0.41 eV (46% of the mean size) in rev-vdW-DF2, 0.50 (55%) in r²SCAN+rVV10, 0.35 (39%) in optB88-vdW and 0.16 (18%) in RPBE. On average rev-vdW-DF2 put the 7 from the gas 0.56 eV (77%) too low, the 5 splittings on the surface 0.29 eV (31%) too low and the 3 recombinations 0.28 eV (22%) too high. In rev-vdW-DF2, 29 differences between them of over 0.2 eV (0.87 on average) were 58% off, and 86% had the right sign. So rev-vdW-DF2 missed our pass mark (0.2 eV and 25%, with differences under 50% off and 85% right in sign). RPBE met it. Trends between faces are barely tested. No measured case had a halogen, a precursor or a large ligand, or was on Mo or a silicide.", "In all 26 whole reactions that were checked against tabulated enthalpies (of metal halides, carbonyls and RuO₄), all four methods put the way from the gaseous precursor to the film too far uphill, by a mean 1.6 to 1.9 eV a molecule (47% to 57% of the mean size). Their spread doesn't show this error, and how it's shared among the steps is unknown.", "A random 162 steps were searched again on PET-MAD alone, about three times as hard and from another seed. In rev-vdW-DF2 its top was over 0.1 eV lower (about 14% of a typical barrier) in 24, and that much higher in 11. Only 10 of the lower ones were converged saddles that lead to the products, and those were at most 0.5 eV lower.", "As a test of the program alone, VASP made r²SCAN+rVV10 single points on the same structures for 1099 steps of smaller fragments without spin. Its barriers differed from our DFT code's by a mean 0.004 eV (0.6% of their mean size), and by at most 0.03."], "outcome": "The top is a saddle that was converged on DFT's forces, with a negative curvature along its mode. DFT relaxations from its two sides gave the structures before and after it. Those could stop at 0.05 eV/Å, so either may be a shelf and no true minimum.", "top_above_the_reactants_eV": {"rev-vdW-DF2": 0.27, "r²SCAN+rVV10": 0.25, "optB88-vdW": 0.29, "RPBE": 0.27, "range": "0.04 eV, 15% of their mean size (0.04 eV without RPBE)"}, "reaction_energy_eV": {"rev-vdW-DF2": -0.51, "r²SCAN+rVV10": -0.58, "optB88-vdW": -0.53, "RPBE": -0.61, "range": "0.10 eV, 18% of their mean size (0.07 eV without RPBE)", "signs": "agree"}, "rates": {"about": "By transition-state theory, at kT/h over the highest in free energy of the top and the two sides, with no tunnelling, diffusion or count of equivalent paths. Where two fragments meet, a constant is per site, and is to be multiplied by both coverages. The adsorbate's atoms vibrate harmonically on a rigid slab, with imaginary modes and those under 50 cm⁻¹ raised to that, which understates the entropy of what is loosely bound.", "°C": [200, 300, 400], "forward": {"rev-vdW-DF2_zero_point_change_to_the_top_eV": -0.04, "rev-vdW-DF2_prefactor_over_the_top_at_300_°C_per_s": "6.9e+12", "log10_rate_constant_per_s": {"rev-vdW-DF2": [10.3, 10.8, 11.1], "r²SCAN+rVV10": [10.5, 11.0, 11.3], "optB88-vdW": [10.1, 10.6, 11.0], "RPBE": [10.3, 10.8, 11.1], "range": [0.4, 0.4, 0.3], "range_without_RPBE": [0.4, 0.4, 0.3]}}, "backward": {"rev-vdW-DF2_zero_point_change_to_the_top_eV": -0.03, "rev-vdW-DF2_prefactor_over_the_top_at_300_°C_per_s": "7.3e+12", "log10_rate_constant_per_s": {"rev-vdW-DF2": [4.8, 6.3, 7.3], "r²SCAN+rVV10": [4.3, 5.8, 6.9], "optB88-vdW": [4.4, 5.9, 6.9], "RPBE": [3.8, 5.4, 6.5], "range": [1.0, 0.9, 0.8], "range_without_RPBE": [0.5, 0.5, 0.4]}}}, "in_rev-vdW-DF2": {"apart": {"MoO(OH)Br2*": "Mo to 5 Mo; Br to 3 Mo; Br to 2 Mo; O to 1 Mo; O to 2 Mo", "MoOBr2*": "Mo to 6 Mo; Br to 1 Mo; Br to 2 Mo; O to 3 Mo", "OH*": "O to 2 Mo"}, "along_the_path": {"before": {"eV_against_the_top_on_the_structures_mesh": -0.05, "parting_Mo1–O4_Å": 2.15, "bonded": "Mo to 6 Mo; Br to 3 Mo; Br to 1 Mo; O to 1 Mo; O to 2 Mo"}, "top": {"eV_against_the_top_on_the_structures_mesh": 0.0, "parting_Mo1–O4_Å": 2.45, "bonded": "Mo to 6 Mo; Br to 3 Mo; Br to 1 Mo; O to 2 Mo (×2)"}, "after": {"eV_against_the_top_on_the_structures_mesh": -0.95, "parting_Mo1–O4_Å": 3.87, "bonded": "Mo to 6 Mo; Br to 3 Mo (×2); O to 2 Mo (×2)"}}, "at_the_top": {"bonds_to_the_slab_Å": {"Mo1–Mo(s)": [2.63, 2.64, 2.69, 3.03, 3.17, 3.21], "Br2–Mo(s)": [2.68, 2.85, 3.01], "Br3–Mo(s)": [2.67], "O4–Mo(s)": [2.19, 2.28], "O6–Mo(s)": [1.96, 2.1]}, "own_bonds_Å": {"Mo1–Br2": 2.88, "Mo1–Br3": 2.58, "Mo1–O4": 2.45, "O4–H5": 0.99, "Mo1–O6": 2.07}, "bader_charge_e": -1.92, "bader_charges_e": {"Mo1": 0.78, "Br2": -0.53, "Br3": -0.5, "O4": -1.15, "H5": 0.54, "O6": -1.05}, "work_function_eV": {"clean": 4.45, "with_it": 4.57}, "d_band_centre_of_the_bonded_atoms_when_clean_eV": -0.19, "largest_move_of_a_slab_atom_Å": 0.17, "wavenumbers_cm-1": "182i 27 46 56 92 117 134 138 156 201 203 300 374 413 524 551 717 3335", "structure_Å": "Mo1 0.00 0.00 0.93; Br2 2.77 0.18 1.67; Br3 -0.67 2.28 1.94; O4 0.62 -2.30 1.48; H5 1.57 -2.08 1.28; O6 -1.78 -0.89 1.52; Mo(s) -1.08 0.41 -1.45; Mo(s) 0.94 -1.47 -1.55; Mo(s) -0.10 2.81 -0.61; Mo(s) 1.89 0.97 -0.73; Mo(s) -1.07 -2.25 0.08; Mo(s) -3.06 -0.32 0.15; Mo(s) 3.93 -0.93 -0.69; Mo(s) 4.91 1.46 -0.01; Mo(s) 0.91 -4.06 0.06"}}, "notes": ["Past the top further bonds part, to give MoOBr* + OH* + Br*, so the path doesn't end at the equation's products, and any backward rate follows only from detailed balance."], "doubts": ["Some of these results are doubtful; see the notes after them."], "notes_on_the_results": {"doubts": ["MoOBr2* has a pose 0.39 eV lower in rev-vdW-DF2 that counts as broken, though its Mo–Br distance is only 3.41 Å, so its energy depends on where a bond is taken to end."]}, "run_times": ["a search for a fragment's poses with the learned potential PET-MAD (72 atoms): 526 s on 16 vCPUs (Intel Xeon).", "a search for a step's saddles with the learned potential PET-MAD (72 atoms): 766 s on 16 vCPUs (Intel Xeon).", "rev-vdW-DF2 search for a saddle and its ends in our DFT code, with the learned potential PET-MAD choosing the steps (72 atoms): 622 s on 16 vCPUs (AMD EPYC).", "rev-vdW-DF2 relaxation of a slab in our DFT code (66 atoms): 29 s on 16 vCPUs (AMD EPYC).", "rev-vdW-DF2 single point on a slab in our DFT code, with a search for lower electronic states, 3 runs (66 to 72 atoms): 16 to 1,001 s each on 16 vCPUs (AMD EPYC, Intel Xeon).", "r²SCAN+rVV10 single point on a slab in our DFT code, with a search for lower electronic states, 2 runs (66 to 72 atoms): 117 to 457 s each on 16 vCPUs (AMD EPYC, Intel Xeon).", "optB88-vdW single point on a slab in our DFT code, with a search for lower electronic states, 2 runs (66 to 72 atoms): 36 to 49 s each on 16 vCPUs (AMD EPYC).", "RPBE single point on a slab in our DFT code, with a search for lower electronic states, 2 runs (66 to 72 atoms): 34 to 75 s each on 16 vCPUs (AMD EPYC, Intel Xeon).", "searches for saddles and their ends with a learned potential, and not DFT (72 atoms): 34 s on one shared H100.", "rev-vdW-DF2 force constants of an adsorbate by finite differences in our DFT code (72 atoms): 690 s on 16 vCPUs (Intel Xeon)."]}